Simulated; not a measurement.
{"formula": "C10H24Cl3CuN", "space_group": "P-1", "property": "Bader charges", "method": {"name": "r²SCAN+rVV10, with Bader's analysis of the density", "program": "our DFT code", "known_error": "In our tests on over 100 crystals, our DFT code's and VASP's mean charges of an element differed by 0.01 e in the median, and by about 0.3 e at most, in perchlorates, where our DFT code's match a calculation with all the electrons."}, "notes": ["Sites are numbered by element in the order of the structure's list, and are given only where an element's atoms differ by 0.05 e or more.", "A Bader charge is not an oxidation state: in a salt it's usually smaller, and in an alloy it also counts how the atoms share the space.", "Our own script averages the atoms' charges, and gives any maximum of the density on a bond between two like atoms of a non-metal or metalloid to those atoms.", "The remaining notes are on the crystal's structure and ground state.", "r²SCAN binds monovalent Cu in halides too weakly against divalent Cu and the metal, by 0.3 to 0.5 eV for each Cu atom in our tests against measurement. So it makes the real CuCl, CuBr and CuI unstable, and halides with less Cu too stable.", "Without a U, the gap in r²SCAN+rVV10 of a compound with moments on an open d shell can be several times too narrow.", "r²SCAN+rVV10 can choose the wrong magnetic order, or give one to a crystal that really has none."], "caution": "The crystal's structure or ground state is in some doubt; see the notes after the results.", "values": {"mean_charges_e": {"N": -1.02, "H": 0.05, "Cu": 0.95, "C": 0.07, "Cl": -0.59}, "charges_of_unlike_sites_e": {"H1": 0.04, "H2": 0.07, "H3": 0.04, "H4": 0.03, "H5": 0.03, "H6": 0.03, "H7": 0.07, "H8": 0.03, "H9": 0.46, "H10": 0.0, "H11": 0.05, "H12": 0.02, "H13": 0.03, "H14": 0.05, "H15": 0.04, "H16": 0.01, "H17": -0.01, "H18": 0.02, "H19": 0.0, "H20": 0.07, "H21": 0.01, "H22": 0.04, "H23": 0.02, "H24": 0.0, "C1": -0.03, "C2": 0.26, "C3": -0.03, "C4": 0.26, "C5": 0.02, "C6": 0.26, "C7": -0.03, "C8": -0.05, "C9": -0.01, "C10": 0.04, "Cl1": -0.61, "Cl2": -0.55, "Cl3": -0.62}, "mean_basin_volumes_Å3": {"N": 8.4, "H": 6.3, "Cu": 13.3, "C": 8.7, "Cl": 30.2}}, "structure": {"cell": {"a": 7.774, "b": 9.926, "c": 10.461, "alpha": 72.33, "beta": 69.12, "gamma": 74.36}, "sites": [["N", "2i", 0.2002, 0.3069, 0.2255], ["H", "2i", -0.0601, 0.164, 0.4697], ["H", "2i", -0.0228, 0.3062, 0.1595], ["H", "2i", 0.075, 0.4659, 0.7613], ["H", "2i", 0.2092, 0.8299, 0.6264], ["H", "2i", 0.13, 0.5663, 0.5845], ["H", "2i", 0.0168, 0.0686, 0.3332], ["H", "2i", 0.1326, 0.32, 0.434], ["H", "2i", 0.2678, 0.5553, 0.6908], ["H", "2i", 0.2127, 0.4115, 0.1703], ["H", "2i", 0.1791, 0.2931, 0.9695], ["H", "2i", 0.3385, 0.4954, 0.2885], ["H", "2i", 0.2498, 0.0555, 0.4262], ["H", "2i", 0.3652, 0.3799, 0.9377], ["H", "2i", 0.2861, 0.1074, 0.1689], ["H", "2i", 0.3471, 0.1224, 0.5168], ["H", "2i", 0.3204, 0.2486, 0.7159], ["H", "2i", 0.4064, 0.8437, 0.109], ["H", "2i", 0.4332, 0.3701, 0.4186], ["H", "2i", 0.4452, 0.8421, 0.3345], ["H", "2i", 0.4685, 0.202, 0.1302], ["H", "2i", 0.5084, 0.3348, 0.6861], ["H", "2i", 0.5277, 0.3538, 0.2415], ["H", "2i", 0.4794, 0.095, 0.3469], ["H", "2i", 0.5926, 0.9298, 0.0785], ["Cu", "2i", 0.0784, 0.835, 0.0895], ["C", "2i", -0.0644, 0.1673, 0.3656], ["C", "2i", -0.0069, 0.3027, 0.26], ["C", "2i", 0.1252, 0.5628, 0.6911], ["C", "2i", 0.2606, 0.2852, 0.3558], ["C", "2i", 0.3214, 0.2752, 0.9762], ["C", "2i", 0.3265, 0.2131, 0.127], ["C", "2i", 0.3388, 0.1296, 0.4128], ["C", "2i", 0.3986, 0.3827, 0.3226], ["C", "2i", 0.4586, 0.2325, 0.7289], ["C", "2i", 0.5479, 0.8255, 0.1174], ["Cl", "2i", 0.064, 0.7465, 0.3119], ["Cl", "2i", 0.1482, 0.9674, 0.8638], ["Cl", "2i", 0.2326, 0.6316, 0.0208]], "relaxed_in": "r²SCAN+rVV10", "starting_structure": "a measured one from the Crystallography Open Database"}, "ground_state": {"method": "r²SCAN+rVV10", "program": "our DFT code", "energy_above_hull_meV_per_atom": 57, "magnetic_order": "ferromagnetic", "kind_of_order_is_decided_in_this_method": false}, "notes_on_the_results": {"notes": ["The remaining notes are on the crystal's structure and ground state.", "The crystal's relaxation moved far from the starting structure.", "Its volume ends 10% smaller and its cell's a ends 9% shorter than in the measured structure from which it began. The calculation leaves out thermal and zero-point expansion.", "The magnetic order is undecided, since the lowest states are too close to rank with confidence."]}, "run_times": {"this_property": ["Our DFT code, r²SCAN+rVV10 single point with Bader charges (78 atoms, 72 k-points, spin-polarised): 2.9 min on 16 vCPUs (Intel Xeon)."]}}